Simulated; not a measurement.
{"formula": "PaHS2", "space_group": "R3m", "property": "relaxed structure and formation energy", "method": {"name": "r²SCAN+rVV10", "program": "dft", "known_error": "On compounds of Pa to Cm in our tests, with or without rVV10, it missed over 50 measured formation enthalpies by 0.07 to 0.08 eV per atom and 147 volumes by 2.2% on average. Its competing phases and elements may have used any of our builds. Put on one zero, their energies agreed within 0.13 meV per atom in nine of ten, but about one magnetic run in fifty ended in another state."}, "notes": ["The values with spin–orbit coupling rest on a further run, with no atom moved. All the others leave it out. With Pa to Cm we haven't tested the coupling's effect on the formation energy against measurement, and it can differ much between functionals and between programs.", "The hull is built from a list of measured and predicted phases of these elements, in the same method. Most of those were relaxed by a learned potential and then loosely by DFT, which in a few left the potential's cell as it was.", "In our tests the cohesive energies of Th to Cm missed by up to 1 eV per atom.", "The formation energy leaves out zero-point energy, which matters with so much hydrogen.", "A label such as S1 counts that element's sites, in the structure's order.", "Our list of phases has no other structure of this formula, so none was compared.", "Few compounds of Pa have been made, so a missing competing phase is likelier than usual.", "Protactinium has no stable isotope, so this crystal is radioactive.", "The gap in r²SCAN+rVV10 is typically 20 to 30% too narrow, by our tests.", "With spin–orbit coupling a gap in r²SCAN+rVV10 is usually too narrow, so it needn't be nearer the real one than the gap without."], "values": {"formation_energy_eV_per_atom": -1.441, "energy_above_hull_meV_per_atom": 11, "cohesive_energy_eV_per_atom": 5.28, "band_gap_eV": 1.61, "gap_is_direct": false, "least_direct_gap_eV": 1.81, "density_g_per_cm3": 6.29, "volume_Å3_per_atom": 19.56, "magnetic_order": "none", "formation_energy_with_spin_orbit_eV_per_atom": -1.462, "band_gap_with_spin_orbit_eV": 1.49, "least_direct_gap_with_spin_orbit_eV": 1.58, "dimensions_of_bonding": 2, "is_polar": true, "nearest_neighbours_Å": {"Pa–H": 2.19, "Pa–S": 2.73}, "neighbours": {"Pa": "3 H at 2.19 Å and 6 S (3 at 2.73 and 3 at 2.74 Å)", "H": "3 Pa at 2.19 Å", "S1": "3 Pa at 2.73 Å", "S2": "3 Pa at 2.74 Å"}, "shortest_distances_of_other_pairs_Å": {"Pa–Pa": 3.8}, "lowest_mixture_of_other_formulas": [{"formula": "PaS2", "space_group": "P-62m", "share_of_atoms": 0.75, "formation_energy_eV_per_atom": -1.935, "structure_is_by_analogy": true}, {"formula": "H2", "space_group": "I4/mmm", "share_of_atoms": 0.25, "formation_energy_eV_per_atom": -0.004, "structure_is_from": "the Materials Project"}], "energy_above_that_mixture_meV_per_atom": 11}, "structure": {"cell": {"a": 3.797, "c": 18.799}, "sites": [["Pa", "3a", 0, 0, 0], ["H", "3a", 0, 0, 0.3334], ["S", "3a", 0, 0, 0.5797], ["S", "3a", 0, 0, 0.7537]], "relaxed_in": "r²SCAN+rVV10", "before_relaxation": {"source": "a calculated one from the Alexandria database", "space_group": "R3m", "cell": {"a": 3.815, "c": 20.277}, "sites": [["Pa", "3a", 0, 0, 0], ["H", "3a", 0, 0, 0.3335], ["S", "3a", 0, 0, 0.5862], ["S", "3a", 0, 0, 0.7472]]}}, "notes_on_the_results": {"notes": ["DFT reaches this structure both by itself and after a learned potential has taken the relaxation's first steps. No distortion of lower symmetry was looked for, except any that an order of spins or orbitals brings, so the crystal may be unstable against one.", "Through its 3 H and 6 S, Pa shares faces with 6 Pa.", "The strongest bonds, judged by their lengths, form layers, and the shortest contact between those is S–S at 3.71 Å.", "The formation energy is relative to tetragonal Pa, H₂ molecules and orthorhombic S₈.", "No moments survive from a start with parallel spins.", "The band gap is indirect, from a point near k = (0.08, 0.08, 0) to a point near k = (0.33, 0.34, 0.5). The least direct gap lies at a point near k = (0.28, 0.28, 1.5). Here k is in the reciprocal axes of the conventional cell."]}, "run_times": {"relaxation_and_ground_state": ["The learned potential PET-MAD, first guess at the structure, which DFT may not use (4 atoms): 13 s on 4 vCPUs (AMD EPYC).", "r²SCAN+rVV10 single point, 3 runs (4 atoms): from 6 s (108 k-points) to 8 s (108 k-points, spin-polarised) on 4 vCPUs (AMD EPYC), summing to 21 s.", "r²SCAN+rVV10 relaxation, 5 runs (4 atoms): from 6 s (108 k-points, 2 steps) to 12 s (500 k-points, 3 steps) on 4 vCPUs (AMD EPYC), summing to 40 s.", "r²SCAN+rVV10 single point with band energies, 3 runs (4 atoms, 108 k-points): from 5 s (bands at 28 k-points) to 6 s (bands at 8 k-points) on 4 vCPUs (AMD EPYC), summing to 17 s.", "r²SCAN+rVV10+SOC single point with band energies (4 atoms, 108 k-points, bands at 12 k-points): 8 s on 4 vCPUs (AMD EPYC).", "r²SCAN+rVV10+SOC single point with band energies (4 atoms, 108 k-points, with a search for the band edges over many further k-points): 6 s on 16 vCPUs (AMD EPYC).", "Together these used 8.2 vCPU-minutes."]}}